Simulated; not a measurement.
{"formula": "SnGe2O6", "space_group": "C2/c", "property": "large polarons", "method": {"name": "r²SCAN, by Fröhlich's model and Feynman's solution of it, from the band masses, the Born charges and the vibrations at Γ", "program": "dft", "known_error": "In our tests on six simple semiconductors and halides, the electrons' coupling lay within 20% of the value that follows from measurements in five (listed by Devreese, arXiv:cond-mat/0004497) and was half of it in CuCl (whose measured phonon we took from memory), and holes, edges of d or f bands and compounds of Pb, Bi or Po weren't tested."}, "notes": ["Spin–orbit coupling is left out. Where an edge is made of the levels of Sn, other than s levels, it can change that carrier's mass severalfold, and the other values change with the mass.", "Masses are in electron masses, at the polar phonons' energy from each band edge, and α is the Fröhlich coupling. The model leaves out short-range forces, which can trap a carrier whatever its α.", "Here k is in the reciprocal vectors of the cell that is given.", "The remaining notes are on the crystal's structure and ground state.", "The gap in r²SCAN is typically 20 to 30% too narrow, by our tests."], "caution": "Some of these results are doubtful; see the notes after them.", "values": {"electron_frohlich_coupling": 1.59, "electron_polaron_binding_meV": 104, "electron_polaron_mass_m_e": 0.47, "hole_frohlich_coupling": 5.18, "hole_polaron_binding_meV": 357, "hole_polaron_mass_m_e": null, "mean_longitudinal_polar_phonon_meV": 64}, "structure": {"cell": {"a": 9.994, "b": 9.06, "c": 5.605, "beta": 109.53}, "sites": [["Sn", "4e", 0, 0.1014, 0.25], ["Ge", "8f", 0.1979, 0.4127, 0.2429], ["O", "8f", 0.1125, 0.07, 0.6367], ["O", "8f", 0.1306, 0.4908, 0.4617], ["O", "8f", 0.1507, 0.2291, 0.2036]], "relaxed_in": "r²SCAN", "starting_structure": "a calculated one from the Materials Project"}, "ground_state": {"method": "r²SCAN", "program": "dft", "energy_above_hull_meV_per_atom": 78, "magnetic_order": "none"}, "notes_on_the_results": {"notes": ["ε∞ is 3.29 and ε₀ is 7.93, and 1/ε∞ − 1/ε₀, as a mean over directions, is 0.178. The longitudinal polar modes that screen most lie between 28 and 120 meV. One mean stands for them only roughly.", "Electrons, at Γ: the conductivity mass is 0.35, and α uses ⟨√m⟩² = 0.35. Summed over the polar modes, α is 1.59, and with a mean phonon of 64 meV the length √(ħ/2mω) is 13.1 Å. The polaron is bound by 104 meV, and its mass is 0.47.", "Holes, at the zone-boundary point k = (1, 0, 0): the conductivity mass is 3.1, and α uses ⟨√m⟩² = 3.7. Summed over the polar modes, α is 5.18, and with a mean phonon of 64 meV the length √(ħ/2mω) is 4.0 Å. The polaron is bound by 357 meV, and its mass is 31. With the band's anisotropy, the coupling is taken to add to the polaron's mass as α = 6.53 would in a round band. By direction and band, the masses run from about 1.4 to 8.4 or more, so one mass stands for them only roughly. The polaron's mass counts as no value, since at so strong a coupling it rises steeply with any error in α, and the carrier may trap itself."]}, "run_times": {"this_property": ["r²SCAN DFPT Γ-point phonons, permittivity and Born charges with their ground state (18 atoms, 36 k-points, further k-points of its own for the field's response): 4 s on one H100 GPU.", "r²SCAN single point with band energies, 2 runs (18 atoms, 36 k-points, bands at 105 k-points): 10 to 15 s each on 16 vCPUs (AMD EPYC).", "Together these used 6.7 vCPU-minutes and 4 s of an H100."]}}